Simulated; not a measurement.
{"formula": "ZnAl2O4", "space_group": "Fd-3m", "property": "the gap in a hybrid that is tuned to an exact condition in this crystal", "method": {"name": "an optimally tuned hybrid, starting from the crystal as relaxed in r²SCAN", "program": "Our DFT code; Quantum ESPRESSO 7.5 and the patched development version 8.0dev_s227 for the tuning; Wannier90 4.0.3", "run_in": "an optimally tuned hybrid with spin–orbit coupling", "in_general": "It is a PBE-based variant of Wing et al.'s hybrid (arXiv:2012.03278). Exact exchange has a share 1/ε∞ at long range. At short range it is tuned until removing an electron from a valence Wannier function costs its level's depth. Elements beyond Ni bring spin–orbit coupling. On 16 simple solids' measured cells, ours missed measured gaps by 0.13 eV on average, 0.4 at worst, allowing for omitted zero-point motion. Quantum ESPRESSO gives the energies, Wannier90 the function, pydefect the images' term and our DFT code the bands. Our own scripts find the share and the function's level and spread, and take spin–orbit coupling and off-mesh edges from a simpler hybrid.", "caveats": ["With r²SCAN's permittivity in place of a hybrid's, this version's gaps lay 0.1 eV under the published method's on average in 16 solids, and 0.3 eV under at most."]}, "notes": ["The crystal as relaxed in r²SCAN was calculated, with no atom moved, in a hybrid based on PBE whose share of exact exchange changes smoothly with the distance between electrons, from one value to another, and is half-way at 1.3 Å. That distance, set by a range parameter of 0.2 per bohr, is held fixed. Quantum ESPRESSO and Wannier90 tuned the share, and our DFT code gave the bands.", "This is the gap of a rigid lattice. Zero-point motion narrows MgO's by 0.5 eV and LiF's by 1.2 (Miglio et al., arXiv:2011.12765; Engel et al., arXiv:2205.04265)."], "structure": {"origin_choice": 2, "cell": {"a": 8.079}, "sites": [["Zn", "8a", 0.125, 0.125, 0.125], ["Al", "16d", 0.5, 0.5, 0.5], ["O", "32e", 0.2641, 0.2641, 0.2641]], "relaxed_in": "r²SCAN", "starting_structure": "a measured one from the Crystallography Open Database"}, "values": {"band_gap_by_the_optimally_tuned_hybrid_in_eV": 7.53, "excess_of_the_least_direct_gap_over_the_band_gap_by_the_optimally_tuned_hybrid_in_eV": 0, "tuned_share_of_exact_exchange_at_short_range_in_%": 33.9, "spread_of_the_Wannier_function_that_it's_tuned_on_in_Å²": 0.84}, "notes_on_the_results": {"notes": ["At long range the share is 31.0%, the inverse of the electronic permittivity, which by perturbation theory in r²SCAN is 3.22.", "The share at short range was tuned on a Wannier function of the topmost isolated valence bands (17 per formula unit). Of the functions nearest to O, which make up 90% of the levels near the valence top, it had the highest mean level in a first trial. Its centre is at O, and its spread is 0.84 Å².", "In exact theory, taking an electron out of the highest filled level costs just that level's depth. A solid's bands are too spread out to show whether a hybrid obeys this, so it is asked of the function. In a cell of 56 atoms, with 0.79 eV added for the hole's periodic images, taking the electron out cost 0.08 eV more than the depth at a share of 32%, and 0.09 eV less than the depth at a share of 36%. A straight line through those gives the tuned share, 33.9%. An error of a tenth in the images' term would move that by 1.8 points.", "Band gap in the tuned hybrid, with spin–orbit coupling: 7.53 eV, direct, at Γ. Without the coupling the band gap is 7.54 eV."]}, "run_times": {"this_calculation": ["Our DFT code, r²SCAN DFPT permittivity and Born charges with their ground state (14 atoms, 4×4×4 k-mesh, 4×4×4 k-mesh for the field's response in a reduced basis): 84 s on 4 vCPUs (Intel Xeon).", "pydefect, image-charge correction: 2 s on 4 vCPUs (Intel Xeon).", "Our DFT code, PBE-based global hybrid single point (14 atoms, 4×4×4 k-mesh): 19 s on 16 vCPUs (AMD EPYC).", "Our DFT code, range-separated hybrid single point (14 atoms, 4×4×4 k-mesh): 6 s on 16 vCPUs (AMD EPYC).", "Our DFT code, r²SCAN+SOC single point with band energies (14 atoms, 4×4×4 k-mesh, with a search for the band edges over many further k-points): 20 s on 16 vCPUs (Intel Xeon).", "Our DFT code, PBE-based global hybrid+SOC single point (14 atoms, 4×4×4 k-mesh): 37 s on 16 vCPUs (AMD EPYC)."]}}